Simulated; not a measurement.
{"material": "amorphous Sr₀.₇Ge₀.₃O₁.₃ on Si", "family": "amorphous insulators on silicon, germanium and other cubic channels", "design": {"channel": "Si", "host": "Sr", "guest": "Ge", "share": 0.3, "nitrogen": 0}, "what": "one periodic stack of amorphous Sr₀.₇Ge₀.₃O₁.₃ and Si(001), with two interfaces", "formula": "Sr35Ge15O81Si88", "method": "A stack is periodic, with two abrupt interfaces on Si(001), and has no native oxide, interlayer, hydrogen or fixed charge. The insulator has just enough extra anions to take the electrons of the faces' cut bonds. The insulator was melted and quenched between the faces by the learned potential PET-MAD, with every mass set to 25 u, under restraints that keep the channel whole, its back bonds free of anions, the anions apart and the film unpolarised. Then r²SCAN relaxed it for up to about eight steps at one k-point, with the channel's inner planes held, and lined up the two sides by the potentials at their atoms. The insulator's edges are medians over 6 cells of the glass alone, which PET-MAD quenched and r²SCAN relaxed. They are from PBE0 with 1/ε∞ of exact exchange, in one snapshot of PET-MAD's zero-point and 300 K vibrations. The channel's edges are HSE06's at r²SCAN's lattice, with the valence edge raised as spin–orbit coupling raises r²SCAN's. The code is our DFT code, but for the channel's lattice and spin–orbit shift and the glass's ε∞, which are VASP's.", "check_against_measurements": {"summary": "This method failed its check, against internal photoemission from one group on 12 channels and photoemission from seven groups on silicon. Between channels, a change in the insulator's conduction edge over the channel's valence edge was 0.68 eV off (root mean square), where 0.5 was allowed and predicting no change gives 0.70. A change of insulator was 0.69 eV off for electrons, against 0.64, and 0.87 for holes, against 0.92. Without silica, both were about twice as far off as predicting no change. Against internal photoemission, the conduction edges of insulators other than silica lay 0.5 eV too low on silicon, on average, and 0.5 eV too high on germanium. Barriers for holes were 0.7 eV too high on average, and Al₂O₃'s and HfO₂'s on silicon 0.9 to 2.3 eV too high. Nine of the alloy channels weren't compared, SiGe among them. The channel's gap, which the barrier for electrons subtracts, is unchecked, as are the density, the permittivity and the bonds.", "properties": {}}, "caveats": ["The potential feels no long-range field, and it sets where the ions near the interface end up, and so the interface's dipole. Melting eight pairs again in r²SCAN moved their mean barriers by up to 0.7 eV, and the standard errors leave that out.", "A stack has a gap if r²SCAN gives it over 0.3 eV at its one k-point. The others are averaged in, and the mean is unsound if they are the majority.", "By our own rule, a cell is partly crystallised if its cations' strongest Bragg peak is over half a perfect crystal's. Glassy ones have 0.15 to 0.4 of it, and some lie between.", "The hybrid's gaps of these glasses can miss those of real films by about 2 eV either way. Silica's is 9.9 eV against a measured 8.9 (Afanas'ev and Stesmans, 2000)."], "this_stack": {"electron_barrier_ev": 1.175, "hole_barrier_ev": 2.866, "r2scan_gap_at_one_k_point_ev": 0.81}, "mean_of_all_stacks": {"electron_barrier_ev": 0.93, "hole_barrier_ev": 3.112, "percent_with_a_gap": 80.0}, "partly_crystallised": false, "strongest_bragg_peak_of_the_cations": 0.243, "mean_atom_of_the_channel_faces": {"bonds_to_insulator_anions": 2.125, "bonds_to_insulator_cations": 0.0, "bonds_along_the_face": 0.0, "share_with_under_four_bonds": 0.0}, "largest_force_left_ev_angstrom": 0.242, "quench_ps": 14.7, "structure_from_learned_potential": {"lattice_angstrom": [[10.88, 0.0, 0.0], [0.0, 10.88, 0.0], [0.0, 0.0, 33.648]], "sites_fractional": [["Si", 0.9946, 0.9381, 0.4187], ["Si", 0.2664, 0.2688, 0.4045], ["Si", 0.0202, 0.5179, 0.4055], ["Si", 0.1968, 0.7468, 0.4169], ["Si", 0.5131, 0.0199, 0.4025], ["Si", 0.7347, 0.2171, 0.404], ["Si", 0.4669, 0.4844, 0.4089], ["Si", 0.7652, 0.7645, 0.4051], ["Si", 0.1236, 0.3748, 0.3639], ["Si", 0.376, 0.1317, 0.3628], ["Si", 0.1255, 0.8789, 0.3637], ["Si", 0.3637, 0.6319, 0.3671], ["Si", 0.6225, 0.3753, 0.3675], ["Si", 0.8798, 0.1114, 0.3644], ["Si", 0.6225, 0.8721, 0.3639], ["Si", 0.8788, 0.6273, 0.3645], ["Si", 0.9966, 0.2467, 0.3246], ["Si", 0.2517, 0.0029, 0.3237], ["Si", 0.0011, 0.7515, 0.3232], ["Si", 0.2508, 0.5021, 0.3242], ["Si", 0.5031, 0.2545, 0.3232], ["Si", 0.7495, 0.9984, 0.3234], ["Si", 0.4957, 0.7451, 0.3247], ["Si", 0.7491, 0.4996, 0.3254], ["Si", 0.125, 0.125, 0.2829], ["Si", 0.375, 0.375, 0.2829], ["Si", 0.125, 0.625, 0.2829], ["Si", 0.375, 0.875, 0.2829], ["Si", 0.625, 0.125, 0.2829], ["Si", 0.875, 0.375, 0.2829], ["Si", 0.625, 0.625, 0.2829], ["Si", 0.875, 0.875, 0.2829], ["Si", 0.0, 0.0, 0.2425], ["Si", 0.25, 0.25, 0.2425], ["Si", 0.0, 0.5, 0.2425], ["Si", 0.25, 0.75, 0.2425], ["Si", 0.5, 0.0, 0.2425], ["Si", 0.75, 0.25, 0.2425], ["Si", 0.5, 0.5, 0.2425], ["Si", 0.75, 0.75, 0.2425], ["Si", 0.125, 0.375, 0.2021], ["Si", 0.375, 0.125, 0.2021], ["Si", 0.125, 0.875, 0.2021], ["Si", 0.375, 0.625, 0.2021], ["Si", 0.625, 0.375, 0.2021], ["Si", 0.875, 0.125, 0.2021], ["Si", 0.625, 0.875, 0.2021], ["Si", 0.875, 0.625, 0.2021], ["Si", 0.0, 0.25, 0.1617], ["Si", 0.25, 0.0, 0.1617], ["Si", 0.0, 0.75, 0.1617], ["Si", 0.25, 0.5, 0.1617], ["Si", 0.5, 0.25, 0.1617], ["Si", 0.75, 0.0, 0.1617], ["Si", 0.5, 0.75, 0.1617], ["Si", 0.75, 0.5, 0.1617], ["Si", 0.125, 0.125, 0.1213], ["Si", 0.375, 0.375, 0.1213], ["Si", 0.125, 0.625, 0.1213], ["Si", 0.375, 0.875, 0.1213], ["Si", 0.625, 0.125, 0.1213], ["Si", 0.875, 0.375, 0.1213], ["Si", 0.625, 0.625, 0.1213], ["Si", 0.875, 0.875, 0.1213], ["Si", 0.0003, 0.999, 0.0798], ["Si", 0.2472, 0.2531, 0.0796], ["Si", 0.0027, 0.4985, 0.0814], ["Si", 0.2464, 0.7508, 0.0801], ["Si", 0.4989, 0.0, 0.0811], ["Si", 0.7531, 0.2495, 0.0809], ["Si", 0.4987, 0.5016, 0.0799], ["Si", 0.7522, 0.7468, 0.0801], ["Si", 0.1233, 0.3793, 0.0381], ["Si", 0.3707, 0.1244, 0.0404], ["Si", 0.1171, 0.8699, 0.0378], ["Si", 0.3668, 0.6219, 0.0392], ["Si", 0.633, 0.3808, 0.0411], ["Si", 0.8795, 0.1267, 0.0393], ["Si", 0.625, 0.8719, 0.0411], ["Si", 0.8806, 0.6205, 0.0406], ["Si", 0.9858, 0.2692, 0.9969], ["Si", 0.2632, 0.9786, 0.9998], ["Si", 0.0079, 0.7244, 0.995], ["Si", 0.2229, 0.5221, 0.9944], ["Si", 0.5244, 0.2322, 0.0054], ["Si", 0.7312, 0.0167, 0.0018], ["Si", 0.4749, 0.7701, 0.0023], ["Si", 0.7816, 0.4815, 0.998], ["O", 0.9787, 0.8598, 0.6538], ["Sr", 0.4022, 0.4151, 0.5115], ["Sr", 0.8335, 0.9461, 0.4972], ["O", 0.4618, 0.7518, 0.569], ["Sr", 0.0047, 0.2607, 0.4729], ["Ge", 0.7701, 0.3208, 0.811], ["O", 0.6128, 0.8958, 0.5165], ["O", 0.8814, 0.3575, 0.8485], ["O", 0.0735, 0.0518, 0.7111], ["Ge", 0.9796, 0.2846, 0.8892], ["Sr", 0.2926, 0.2257, 0.9303], ["O", 0.2439, 0.1932, 0.5994], ["O", 0.0479, 0.1551, 0.7959], ["O", 0.4521, 0.9763, 0.4442], ["O", 0.4569, 0.4256, 0.5805], ["O", 0.0421, 0.9031, 0.8679], ["O", 0.5425, 0.9916, 0.5948], ["Sr", 0.7457, 0.4804, 0.4665], ["O", 0.5156, 0.7273, 0.9582], ["Sr", 0.7083, 0.7739, 0.9307], ["Ge", 0.9666, 0.0025, 0.6759], ["O", 0.4254, 0.3832, 0.8847], ["Sr", 0.4017, 0.7387, 0.8096], ["Ge", 0.9845, 0.4483, 0.6858], ["O", 0.6197, 0.3388, 0.8307], ["O", 0.5098, 0.5315, 0.4525], ["O", 0.2409, 0.8606, 0.5321], ["Sr", 0.6605, 0.4345, 0.7202], ["Sr", 0.6339, 0.5322, 0.5946], ["O", 0.1771, 0.3731, 0.5379], ["Sr", 0.477, 0.1588, 0.8338], ["O", 0.5591, 0.1514, 0.6645], ["O", 0.0735, 0.3787, 0.7239], ["O", 0.7639, 0.9761, 0.9567], ["Ge", 0.152, 0.2583, 0.8168], ["O", 0.904, 0.6295, 0.6026], ["Sr", 0.0751, 0.9764, 0.5829], ["O", 0.0175, 0.4234, 0.9101], ["O", 0.0259, 0.6468, 0.8443], ["O", 0.7365, 0.5508, 0.9583], ["Sr", 0.9878, 0.4267, 0.5796], ["O", 0.2184, 0.6394, 0.575], ["Sr", 0.7678, 0.1746, 0.6396], ["Sr", 0.3441, 0.4127, 0.7605], ["Ge", 0.5852, 0.8661, 0.5667], ["O", 0.6177, 0.5819, 0.6651], ["O", 0.1316, 0.2419, 0.8699], ["Ge", 0.4498, 0.2067, 0.6986], ["O", 0.4901, 0.2851, 0.9625], ["O", 0.3696, 0.3715, 0.4199], ["O", 0.8713, 0.3725, 0.5213], ["O", 0.1342, 0.6096, 0.4182], ["O", 0.4329, 0.5251, 0.8179], ["O", 0.7367, 0.3268, 0.5895], ["O", 0.2478, 0.8653, 0.6147], ["Sr", 0.9999, 0.5487, 0.7778], ["Sr", 0.2176, 0.0158, 0.7644], ["O", 0.8722, 0.3656, 0.9855], ["Sr", 0.0008, 0.9928, 0.9355], ["O", 0.9503, 0.819, 0.5436], ["O", 0.3464, 0.0819, 0.7047], ["O", 0.9495, 0.601, 0.6989], ["O", 0.8193, 0.0264, 0.6968], ["Ge", 0.7472, 0.2854, 0.5384], ["Ge", 0.1195, 0.7812, 0.8451], ["O", 0.5607, 0.8049, 0.8671], ["O", 0.6345, 0.5426, 0.8818], ["O", 0.3751, 0.8787, 0.9915], ["Ge", 0.6206, 0.9107, 0.833], ["Sr", 0.4743, 0.2117, 0.5954], ["O", 0.088, 0.4465, 0.6445], ["Sr", 0.9254, 0.2125, 0.7393], ["O", 0.2096, 0.207, 0.4432], ["Sr", 0.5049, 0.7616, 0.4667], ["O", 0.7886, 0.2673, 0.4447], ["Sr", 0.6453, 0.15, 0.9185], ["O", 0.7694, 0.1757, 0.7891], ["Ge", 0.2205, 0.2203, 0.548], ["Ge", 0.5024, 0.6666, 0.6923], ["O", 0.7115, 0.7034, 0.4447], ["Sr", 0.8632, 0.5541, 0.8891], ["Sr", 0.788, 0.742, 0.6618], ["O", 0.221, 0.0124, 0.9555], ["O", 0.4934, 0.9523, 0.8002], ["Sr", 0.8876, 0.0268, 0.8323], ["O", 0.8538, 0.8793, 0.4209], ["O", 0.0765, 0.825, 0.4426], ["O", 0.758, 0.126, 0.5319], ["O", 0.6135, 0.3342, 0.513], ["O", 0.6257, 0.1237, 0.9942], ["O", 0.6752, 0.038, 0.8594], ["O", 0.1539, 0.4172, 0.8087], ["Sr", 0.5104, 0.4993, 0.9447], ["O", 0.8097, 0.426, 0.7736], ["O", 0.108, 0.1217, 0.5286], ["Sr", 0.4238, 0.9263, 0.6549], ["O", 0.8521, 0.3528, 0.6803], ["O", 0.5208, 0.2633, 0.7415], ["O", 0.2586, 0.736, 0.8698], ["O", 0.9636, 0.4738, 0.4468], ["O", 0.1787, 0.8144, 0.7966], ["O", 0.71, 0.7838, 0.589], ["Sr", 0.5576, 0.1169, 0.4934], ["Sr", 0.3158, 0.4869, 0.6261], ["O", 0.289, 0.7541, 0.4542], ["O", 0.9832, 0.1091, 0.6361], ["Sr", 0.231, 0.0058, 0.4759], ["O", 0.3651, 0.3299, 0.6778], ["O", 0.739, 0.8781, 0.799], ["O", 0.3669, 0.188, 0.5256], ["O", 0.0518, 0.2092, 0.9594], ["O", 0.6226, 0.118, 0.4179], ["O", 0.2818, 0.4716, 0.9539], ["O", 0.9378, 0.7709, 0.9558], ["O", 0.5743, 0.8144, 0.6972], ["Sr", 0.3775, 0.8847, 0.912], ["Ge", 0.298, 0.7808, 0.5732], ["O", 0.293, 0.2072, 0.798], ["Sr", 0.1136, 0.6938, 0.5048], ["Sr", 0.1693, 0.2179, 0.6674], ["Sr", 0.1079, 0.6924, 0.6438], ["O", 0.8899, 0.156, 0.8962], ["O", 0.1207, 0.6291, 0.9834], ["Sr", 0.2107, 0.5091, 0.8785], ["Sr", 0.6456, 0.9913, 0.7434], ["Ge", 0.5291, 0.4609, 0.8534], ["O", 0.9974, 0.0393, 0.4534], ["Ge", 0.8414, 0.698, 0.5576], ["O", 0.4359, 0.0881, 0.8987], ["O", 0.4822, 0.5857, 0.7366], ["O", 0.3663, 0.6822, 0.6644]]}, "structure_after_r2scan": {"lattice_angstrom": [[10.88, 0.0, 0.0], [0.0, 10.88, 0.0], [0.0, 0.0, 33.648]], "sites_fractional": [["Si", 0.991, 0.9362, 0.4183], ["Si", 0.2653, 0.2683, 0.4061], ["Si", 0.021, 0.5199, 0.4083], ["Si", 0.1832, 0.7508, 0.4172], ["Si", 0.5149, 0.0253, 0.4025], ["Si", 0.7354, 0.2222, 0.4049], ["Si", 0.469, 0.4802, 0.4088], ["Si", 0.7626, 0.7695, 0.4046], ["Si", 0.1203, 0.3736, 0.3663], ["Si", 0.3764, 0.1351, 0.3636], ["Si", 0.1267, 0.8829, 0.363], ["Si", 0.3692, 0.6264, 0.3655], ["Si", 0.6227, 0.3758, 0.3662], ["Si", 0.8764, 0.1178, 0.3633], ["Si", 0.6186, 0.8733, 0.3641], ["Si", 0.8791, 0.6282, 0.3667], ["Si", 0.999, 0.2483, 0.3245], ["Si", 0.2546, 0.0056, 0.3238], ["Si", 0.0007, 0.7512, 0.3241], ["Si", 0.2472, 0.4989, 0.3248], ["Si", 0.5024, 0.2544, 0.3229], ["Si", 0.7484, 0.9973, 0.3235], ["Si", 0.4958, 0.7464, 0.3241], ["Si", 0.7514, 0.5019, 0.3256], ["Si", 0.125, 0.125, 0.2829], ["Si", 0.375, 0.375, 0.2829], ["Si", 0.125, 0.625, 0.2829], ["Si", 0.375, 0.875, 0.2829], ["Si", 0.625, 0.125, 0.2829], ["Si", 0.875, 0.375, 0.2829], ["Si", 0.625, 0.625, 0.2829], ["Si", 0.875, 0.875, 0.2829], ["Si", 0.0, 0.0, 0.2425], ["Si", 0.25, 0.25, 0.2425], ["Si", 0.0, 0.5, 0.2425], ["Si", 0.25, 0.75, 0.2425], ["Si", 0.5, 0.0, 0.2425], ["Si", 0.75, 0.25, 0.2425], ["Si", 0.5, 0.5, 0.2425], ["Si", 0.75, 0.75, 0.2425], ["Si", 0.125, 0.375, 0.2021], ["Si", 0.375, 0.125, 0.2021], ["Si", 0.125, 0.875, 0.2021], ["Si", 0.375, 0.625, 0.2021], ["Si", 0.625, 0.375, 0.2021], ["Si", 0.875, 0.125, 0.2021], ["Si", 0.625, 0.875, 0.2021], ["Si", 0.875, 0.625, 0.2021], ["Si", 0.0, 0.25, 0.1617], ["Si", 0.25, 0.0, 0.1617], ["Si", 0.0, 0.75, 0.1617], ["Si", 0.25, 0.5, 0.1617], ["Si", 0.5, 0.25, 0.1617], ["Si", 0.75, 0.0, 0.1617], ["Si", 0.5, 0.75, 0.1617], ["Si", 0.75, 0.5, 0.1617], ["Si", 0.125, 0.125, 0.1213], ["Si", 0.375, 0.375, 0.1213], ["Si", 0.125, 0.625, 0.1213], ["Si", 0.375, 0.875, 0.1213], ["Si", 0.625, 0.125, 0.1213], ["Si", 0.875, 0.375, 0.1213], ["Si", 0.625, 0.625, 0.1213], ["Si", 0.875, 0.875, 0.1213], ["Si", 0.0014, 0.9983, 0.0797], ["Si", 0.2482, 0.2521, 0.0794], ["Si", 0.0033, 0.4974, 0.0813], ["Si", 0.2469, 0.7509, 0.0797], ["Si", 0.4988, 0.0007, 0.0808], ["Si", 0.7528, 0.2498, 0.0811], ["Si", 0.4986, 0.5018, 0.0801], ["Si", 0.7522, 0.747, 0.0803], ["Si", 0.1228, 0.3764, 0.0376], ["Si", 0.3738, 0.1271, 0.0393], ["Si", 0.118, 0.8707, 0.0369], ["Si", 0.3696, 0.623, 0.0388], ["Si", 0.631, 0.3802, 0.0413], ["Si", 0.8797, 0.1263, 0.0397], ["Si", 0.6245, 0.8719, 0.0411], ["Si", 0.8814, 0.6213, 0.041], ["Si", 0.9794, 0.2705, 0.9966], ["Si", 0.2656, 0.9816, 0.9997], ["Si", 0.0105, 0.7204, 0.9947], ["Si", 0.2256, 0.5197, 0.9962], ["Si", 0.5292, 0.2329, 0.0033], ["Si", 0.7329, 0.0162, 0.0029], ["Si", 0.4757, 0.7728, 0.0012], ["Si", 0.7778, 0.4831, 0.9999], ["O", 0.9571, 0.8568, 0.6564], ["Sr", 0.4037, 0.415, 0.5105], ["Sr", 0.8088, 0.9273, 0.4918], ["O", 0.4214, 0.7488, 0.5648], ["Sr", 0.0035, 0.2588, 0.4763], ["Ge", 0.7768, 0.3053, 0.8223], ["O", 0.5884, 0.8876, 0.5153], ["O", 0.8952, 0.3542, 0.8545], ["O", 0.0601, 0.0501, 0.7129], ["Ge", 0.9875, 0.2728, 0.8998], ["Sr", 0.3071, 0.223, 0.9284], ["O", 0.2403, 0.2349, 0.6017], ["O", 0.0421, 0.1546, 0.7996], ["O", 0.4501, 0.9809, 0.4436], ["O", 0.4507, 0.427, 0.5801], ["O", 0.0598, 0.9019, 0.8697], ["O", 0.5132, 0.982, 0.5922], ["Sr", 0.7461, 0.4863, 0.4701], ["O", 0.5169, 0.7331, 0.9566], ["Sr", 0.7074, 0.7838, 0.9273], ["Ge", 0.951, 0.0015, 0.6781], ["O", 0.4145, 0.4099, 0.882], ["Sr", 0.4029, 0.7152, 0.8074], ["Ge", 0.9721, 0.4516, 0.6908], ["O", 0.6333, 0.3089, 0.8486], ["O", 0.5162, 0.5322, 0.4514], ["O", 0.1921, 0.8479, 0.5332], ["Sr", 0.6281, 0.4527, 0.739], ["Sr", 0.6339, 0.5085, 0.6011], ["O", 0.1749, 0.3774, 0.5323], ["Sr", 0.4814, 0.1515, 0.8276], ["O", 0.5368, 0.1548, 0.6628], ["O", 0.0618, 0.3806, 0.7285], ["O", 0.7729, 0.9724, 0.9589], ["Ge", 0.1476, 0.2537, 0.8222], ["O", 0.8621, 0.6162, 0.6016], ["Sr", 0.0354, 0.9671, 0.5807], ["O", 0.0208, 0.4202, 0.9161], ["O", 0.0223, 0.646, 0.8487], ["O", 0.7319, 0.5541, 0.9606], ["Sr", 0.0077, 0.4518, 0.5789], ["O", 0.1831, 0.6335, 0.5814], ["Sr", 0.7561, 0.1908, 0.6489], ["Sr", 0.3214, 0.4037, 0.7608], ["Ge", 0.5517, 0.8538, 0.5647], ["O", 0.5943, 0.5704, 0.6713], ["O", 0.1355, 0.2365, 0.8752], ["Ge", 0.4373, 0.2056, 0.7005], ["O", 0.5008, 0.2854, 0.9595], ["O", 0.3692, 0.3721, 0.4216], ["O", 0.8694, 0.368, 0.5283], ["O", 0.1455, 0.6048, 0.416], ["O", 0.4924, 0.4935, 0.8063], ["O", 0.7033, 0.2925, 0.5895], ["O", 0.2209, 0.8698, 0.6147], ["Sr", 0.9873, 0.5358, 0.7864], ["Sr", 0.2059, 0.0124, 0.7663], ["O", 0.8664, 0.3668, 0.9858], ["Sr", 0.0029, 0.9825, 0.9368], ["O", 0.9133, 0.8043, 0.5419], ["O", 0.3344, 0.0801, 0.7065], ["O", 0.9391, 0.6053, 0.7022], ["O", 0.8072, 0.0324, 0.7008], ["Ge", 0.7435, 0.2735, 0.5388], ["Ge", 0.124, 0.7741, 0.8461], ["O", 0.5432, 0.7766, 0.8626], ["O", 0.6452, 0.5381, 0.882], ["O", 0.3738, 0.8792, 0.9898], ["Ge", 0.6212, 0.8855, 0.8342], ["Sr", 0.4759, 0.2088, 0.5931], ["O", 0.0722, 0.4486, 0.6485], ["Sr", 0.9092, 0.2127, 0.7452], ["O", 0.2089, 0.2061, 0.445], ["Sr", 0.4959, 0.7619, 0.4608], ["O", 0.7968, 0.282, 0.4431], ["Sr", 0.655, 0.1431, 0.9158], ["O", 0.7649, 0.1614, 0.7992], ["Ge", 0.2163, 0.2296, 0.5496], ["Ge", 0.4786, 0.6672, 0.6927], ["O", 0.7181, 0.72, 0.4476], ["Sr", 0.8666, 0.5503, 0.897], ["Sr", 0.7731, 0.7281, 0.6615], ["O", 0.2226, 0.0205, 0.9555], ["O", 0.4981, 0.9421, 0.8019], ["Sr", 0.8917, 0.0078, 0.8348], ["O", 0.8448, 0.8947, 0.4158], ["O", 0.0483, 0.8044, 0.4393], ["O", 0.7604, 0.1183, 0.5256], ["O", 0.6139, 0.3285, 0.5117], ["O", 0.6289, 0.1227, 0.9926], ["O", 0.6951, 0.9764, 0.8702], ["O", 0.1545, 0.4132, 0.8134], ["Sr", 0.5113, 0.5051, 0.9442], ["O", 0.7987, 0.409, 0.7826], ["O", 0.1054, 0.1243, 0.5338], ["Sr", 0.4053, 0.9293, 0.6538], ["O", 0.8382, 0.3594, 0.6873], ["O", 0.5149, 0.2529, 0.7437], ["O", 0.2632, 0.7231, 0.8689], ["O", 0.9722, 0.4913, 0.4529], ["O", 0.1753, 0.8048, 0.7967], ["O", 0.6723, 0.7671, 0.5877], ["Sr", 0.5493, 0.1134, 0.4939], ["Sr", 0.3059, 0.4755, 0.6266], ["O", 0.2742, 0.7711, 0.4542], ["O", 0.9669, 0.1066, 0.6378], ["Sr", 0.2273, 0.0061, 0.4797], ["O", 0.3457, 0.3332, 0.6862], ["O", 0.7363, 0.8584, 0.7982], ["O", 0.3603, 0.1867, 0.5272], ["O", 0.0336, 0.2118, 0.9556], ["O", 0.6267, 0.1209, 0.4197], ["O", 0.2859, 0.4651, 0.9563], ["O", 0.9416, 0.7611, 0.9543], ["O", 0.556, 0.8126, 0.6955], ["Sr", 0.3763, 0.8821, 0.909], ["Ge", 0.2607, 0.7757, 0.574], ["O", 0.2857, 0.2016, 0.8009], ["Sr", 0.0843, 0.6812, 0.5006], ["Sr", 0.1536, 0.219, 0.669], ["Sr", 0.109, 0.6989, 0.6539], ["O", 0.8906, 0.1457, 0.8956], ["O", 0.1246, 0.6262, 0.9832], ["Sr", 0.203, 0.508, 0.8855], ["Sr", 0.6369, 0.9705, 0.744], ["Ge", 0.5429, 0.4527, 0.8538], ["O", 0.0013, 0.0304, 0.455], ["Ge", 0.8028, 0.6863, 0.5561], ["O", 0.4445, 0.086, 0.8939], ["O", 0.4409, 0.604, 0.7389], ["O", 0.3456, 0.6835, 0.6632]]}, "definitions": "The barrier for holes is the channel's valence edge less the insulator's, and that for electrons is the insulator's conduction edge less the channel's. By our own rule, the glass's valence edge passes over one filled level for every 20 anions, which in oxides usually puts it 0.2 to 0.7 eV under the highest, and with nitrogen can put it further. Its conduction edge passes over up to as many empty levels that are spread over fewer than ten atoms.", "run_times": ["r²SCAN and HSE06 on the channel's crystal in our DFT code (8 atoms): 26 s on 16 vCPUs (Intel Xeon).", "melt, quench and vibrations of the glass with PET-MAD, 6 runs (106 atoms): 2,012 to 3,571 s each on 4 vCPUs (AMD EPYC).", "r²SCAN relaxation of the glass in our DFT code, 6 runs (106 atoms): 217 to 893 s each on 16 vCPUs (AMD EPYC, Intel Xeon).", "levels of the glass in our DFT code, once with HSE06 and twice with dielectric-dependent PBE0, 6 runs (106 atoms): 427 to 616 s each on 16 vCPUs (AMD EPYC, Intel Xeon).", "melt and quench of the insulator on the channel with PET-MAD, 10 runs (219 atoms): 464 to 1,565 s each on 16 vCPUs (AMD EPYC, Intel Xeon).", "r²SCAN relaxation of the stack in our DFT code, 10 runs (219 atoms): 166 to 361 s each on 16 vCPUs (AMD EPYC, Intel Xeon)."]}